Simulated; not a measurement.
{"formula": "Cs2K2HgBi2", "space_group": "R-3m", "property": "refractive index and optical absorption", "method": {"name": "r²SCAN with spin–orbit coupling, by independent particles, with the shift that would give HSE06's gap without the coupling, and without excitons, local fields or phonons", "program": "dft", "known_error": "In our tests it missed 15 measured gaps of compounds of Tl, Pb or Bi by 0.4 eV on average, mostly too low, and eight refractive indices were 4% too high."}, "notes": ["Each transition is smeared by 0.1 eV, which limits how well an onset is placed.", "The remaining notes are on the crystal's structure and ground state.", "The ground state's two gaps alone don't show whether spin–orbit coupling has inverted the bands.", "Without spin–orbit coupling, the gap in r²SCAN+rVV10 of a compound of Pb, Bi or Po can be far wider than the real one, as it is in PbTe and Bi₂Te₃.", "With spin–orbit coupling a gap in r²SCAN+rVV10 is usually too narrow, unless the bands are inverted, so it needn't be nearer the real one than the gap without."], "structure": {"cell": {"a": 6.349, "c": 29.935}, "sites": [["Cs", "6c", 0, 0, 0.3761], ["K", "6c", 0, 0, 0.2087], ["Hg", "3a", 0, 0, 0], ["Bi", "6c", 0, 0, 0.0919]], "relaxed_in": "r²SCAN+rVV10", "starting_structure": "a calculated one from the Open Quantum Materials Database"}, "values": {"refractive_index_at_long_wavelengths": 2.62, "electronic_permittivity": 6.87, "refractive_index_at_589_nm": 3.53, "refractive_index_at_589_nm_by_polarisation": {"across c": 2.76, "along c": 4.73}, "birefringence_at_long_wavelengths": 0.756, "birefringence_at_589_nm": 1.969, "abbe_number": null, "onset_of_direct_absorption_at_1_per_μm_eV": 1.22, "onset_above_band_gap_eV": 0.47, "onset_of_direct_absorption_at_10_per_μm_eV": 1.7, "direct_absorption_at_589_nm_per_μm": 17, "efficiency_of_an_ideal_solar_cell_0.5_μm_thick_by_direct_absorption_percent": 17.8}, "ground_state": {"method": "r²SCAN+rVV10", "program": "dft", "energy_above_hull_meV_per_atom": 12, "magnetic_order": "none"}, "notes_on_the_results": {"notes": ["Every transition is moved up by 0.18 eV, which without the coupling would make the least direct gap 1.18 eV, as in HSE06. The coupling narrows r²SCAN's least direct gap by 0.41 eV, to 0.60 eV, which the shift makes 0.78 eV. It narrows r²SCAN's band gap by 0.24 eV, and the same change turns the 0.99 eV in HSE06 into 0.74 eV.", "Direct absorption that is under 1 per μm, but can still matter in a thick piece, begins at the least direct gap of 0.78 eV.", "The polarisations' onsets lie close together: their spread, from where one reaches 1 per μm to where all do, is 0.01 eV.", "Up to 8 eV, the mean ε₂, smoothed by 0.1 eV, has peaks of 9.5 at 2.3 eV, 4.4 at 4.2 eV and 3.6 at 6.1 eV.", "Light of 589 nm lies above the direct gap, so the index there is the real part of a complex one, which we haven't tested and which can change fast with the wavelength. The mean index doesn't rise from 656 nm to 486, where it is 3.10 and 2.62, so it has no Abbe number.", "Sunlight (AM1.5G) offers 58.0 mA/cm² above the band gap of 0.74 eV, of which a film 500 nm thick on a mirror, with no reflection at its front, absorbs 42.3. With only the radiative loss of a perfect absorber with that gap, a film's efficiency would be 17.8%.", "Without the coupling, by the same functional and shift, absorption would reach 1 per μm at 1.57 eV, which is 0.58 eV above its band gap of 0.99 eV; at 589 nm the absorption would be 16 per μm and the index 3.72; a film's efficiency would be 18.5%."]}, "run_times": {"this_property": ["r²SCAN single point, 2 runs (7 atoms): 7 s (32 k-points) and 9 s (108 k-points) on 4 vCPUs (Intel Xeon).", "r²SCAN single point with band energies, 2 runs (7 atoms, 108 k-points): 11 s (bands at 9 k-points) and 19 s (bands at 48 k-points) on 4 vCPUs (Intel Xeon).", "HSE06 single point with band energies (7 atoms, 49 k-points, bands at 3 k-points): 25 s on 16 vCPUs (Intel Xeon).", "r²SCAN+SOC single point with band energies (7 atoms, 49 k-points, with a search for the band edges over many further k-points): 16 s on 16 vCPUs (Intel Xeon).", "r²SCAN+SOC ground state and band symmetries (7 atoms, 4×4×4 k-mesh): 41 s on 16 vCPUs (Intel Xeon).", "r²SCAN+SOC single point with independent-particle optics (7 atoms, 108 k-points, 2,916-point k-mesh for the optics, 200 bands): 7.3 min on 16 vCPUs (Intel Xeon).", "r²SCAN single point with independent-particle optics (7 atoms, 108 k-points, 2,916-point k-mesh for the optics, 100 bands): 26 s on 16 vCPUs (AMD EPYC).", "r²SCAN single point with independent-particle optics (7 atoms, 108 k-points, 100 bands, k·p interpolation between the k-points): 42 s on 4 vCPUs (Intel Xeon).", "Together these used 2.5 vCPU-hours."]}}